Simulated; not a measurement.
{"formula": "CaYAg6", "space_group": "Pm-3", "property": "orbital make-up of the electronic states", "method": {"name": "r²SCAN, with Löwdin's projections of the states", "program": "our DFT code", "known_error": "In our tests on 61 crystals, our DFT code and VASP agreed within 0.05 eV on a centre and 1 point on a share nine times in ten, but another choice of orbitals often changes a share by 10 to 60% of itself, and typically moves a centre by 0.1 eV, or by 0.3 for an early metal's d and 0.7 for a metal's p."}, "notes": ["Our DFT code projects the states on free atoms' orbitals, made orthogonal by Löwdin's method, and our own script averages over energy, so counts and shares are approximate.", "A shell's centre is the mean energy of the middle 80% of its filled states, over all its element's atoms, and its marks are the means around their 10% and 90% points. Its count includes its share of the bonds, so a formally empty shell has one too.", "Energies are from the Fermi level, and states are counted down to −12 eV, or −17 for Y 4d. A shell may have gaps between its marks, so its centre is a mean and needn't be a level. Weight in a distant band can pull a mark far out, and the centre too.", "Densities of states are of both spins, and are converged to about 5%, except beside narrow peaks and in dips. Those at the Fermi level are averaged over about 0.1 eV, so beside a steep edge they take in its tail.", "The empty d shell of Ca is projected on for the shares, and not for the counts.", "The d shells of Ca and Y are wide enough to take in part of the neighbours' states, so their weight in the filled states and at the Fermi level can be too high."], "caution": "Some of these results are doubtful; see the notes after them.", "values": {"filled_shells": {"Y 4d": {"electrons_per_atom": 2.5, "centre_eV": -2.13, "lower_mark_eV": -5.6, "upper_mark_eV": -0.2}, "Ag 4d": {"electrons_per_atom": 9.8, "centre_eV": -4.94, "lower_mark_eV": -5.9, "upper_mark_eV": -4.0}}, "states_at_the_fermi_level_per_eV_per_atom": 0.59, "mean_states_per_eV_per_atom_in_ranges_from_the_fermi_level": {"−1.5 to 0 eV": 0.34, "−0.3 to 0 eV": 0.49, "0 to 0.3 eV": 0.37, "0 to 1.5 eV": 0.27}, "shares_at_the_fermi_level_percent": {"Y 4d": 27, "Ca 3d": 21, "Ag 4d": 5, "the rest": 47}, "states_at_the_fermi_level_per_eV_per_atom_of_its_element": {"Ca 3d": 0.98, "Y 4d": 1.28, "Ag 4d": 0.037}}, "structure": {"cell": {"a": 5.451}, "sites": [["Ca", "1a", 0, 0, 0], ["Y", "1b", 0.5, 0.5, 0.5], ["Ag", "6f", 0.2503, 0, 0.5]], "relaxed_in": "r²SCAN", "starting_structure": "a calculated one from the Alexandria database"}, "ground_state": {"method": "r²SCAN", "program": "our DFT code", "energy_above_hull_meV_per_atom": 68, "magnetic_order": "none"}, "notes_on_the_results": {"notes": ["Within 1.5 eV of the Fermi level the density of states, per eV and atom and averaged over about 0.1 eV, is highest (0.93) at +1.45 eV. Within 1.5 eV of the Fermi level it is lowest (0.055) at +0.80 eV.", "The rest of the states lies in shells that aren't named, such as most elements' outer s, or in no orbital, as between the atoms. At the Fermi level it is so large that the named shells are a poor description. Most metals' empty p shells aren't projected on, so their neighbours' counts and shares take in part of that weight."]}, "run_times": {"this_property": ["Our DFT code, r²SCAN single point with density of states, 2 runs (8 atoms, 7×7×7 k-mesh, 12×12×12 k-mesh for the density of states): 39 s each on 4 vCPUs (Intel Xeon).", "Of these, the runs added for the analysis of the shells (methods run: r²SCAN) used 2.6 vCPU-minutes.", "Of these, the runs added for the analysis of the Fermi level (methods run: r²SCAN) used 2.6 vCPU-minutes.", "A calculation may also rest on runs that weren't added for it."]}}